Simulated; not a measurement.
{"formula": "Y3Si6N11", "space_group": "P4bm", "property": "Seebeck coefficient against doping and temperature", "of": {"carriers": "electrons"}, "method": {"name": "Boltzmann equation at a constant relaxation time, on HSE06's bands with spin–orbit coupling, as our own script fitted them to its levels and r²SCAN's", "program": "The DFT code and BoltzTraP2 26.3.1", "known_error": "In our only tests with gaps over 1 eV in r²SCAN, on three oxides and TiCoSb, whose gaps reach 2.2 eV, it fell short of all 14 measured coefficients, typically by a third. Our checks add no k-points between the lines that a note describes, so a value can occasionally be off by several times what they show, above all where many bands cross near an edge, as in a supercell."}, "notes": ["Each mass is that of one parabolic band with as many electrons and the same conductivity or Seebeck coefficient.", "The values without an axis are for grains of all orientations side by side.", "While one sign of carrier conducts, the coefficient depends on how the relaxation time changes with energy, and not on its length. The second set of values has scattering in proportion to the density of states, which in doped crystals missed measurements by more, nearly always falling short, and sometimes had the wrong sign.", "The highest power factor is sought among the dopings of 10¹⁷ to 10²¹ per cm³ that give the coefficient the carriers' own sign, and leave the Fermi level within 0.5 eV of the gap.", "Doping only moves the Fermi level in the static crystal's bands, which is crude at 10²¹ per cm³. Phonon drag and polarons are left out, and whether the crystal can be so doped or so heated isn't calculated.", "The remaining notes are on the crystal's structure and ground state.", "The gap in r²SCAN is typically 20 to 30% too narrow, by our tests."], "values": {"net_doping_per_cm3": [1e+18, 1e+19, 1e+20, 1e+21], "seebeck_coefficient_microvolt_per_K": {"300 K": [-652, -455, -262, -91], "600 K": [-724, -526, -328, -133], "900 K": [-754, -556, -357, -158]}, "seebeck_coefficient_with_scattering_by_density_of_states_microvolt_per_K": {"300 K": [-578, -381, -193, -52], "600 K": [-676, -477, -281, -101], "900 K": [-724, -526, -328, -138]}, "seebeck_coefficient_by_axis_microvolt_per_K": {"a": {"300 K": [-644, -446, -252, -81], "600 K": [-716, -518, -320, -127], "900 K": [-749, -550, -352, -154]}, "c": {"300 K": [-664, -466, -274, -102], "600 K": [-733, -535, -337, -139], "900 K": [-760, -561, -363, -162]}}, "conductivity_over_relaxation_time_1e18_per_ohm_m_s": {"300 K": [0.012, 0.12, 1.2, 9.7], "600 K": [0.0089, 0.089, 0.87, 7.3], "900 K": [0.0067, 0.067, 0.66, 5.7]}, "conductivity_over_relaxation_time_by_axis_1e18_per_ohm_m_s": {"a": {"300 K": [0.01, 0.1, 1.0, 7.4], "600 K": [0.007, 0.07, 0.68, 5.5], "900 K": [0.0051, 0.05, 0.5, 4.2]}, "c": {"300 K": [0.016, 0.16, 1.6, 14], "600 K": [0.013, 0.13, 1.3, 11], "900 K": [0.0099, 0.099, 0.98, 8.6]}}, "fermi_level_above_the_conduction_band_bottom_eV": {"300 K": [-0.13, -0.07, 0.0, 0.09], "600 K": [-0.32, -0.2, -0.08, 0.06], "900 K": [-0.54, -0.36, -0.18, 0.02]}, "conductivity_mass_in_electron_masses": {"300 K": [2.3, 2.3, 2.3, 2.9], "600 K": [3.2, 3.2, 3.2, 3.8], "900 K": [4.2, 4.2, 4.3, 5.0]}, "seebeck_mass_in_electron_masses": {"300 K": [3.4, 3.4, 3.5, 3.2], "600 K": [3.0, 3.0, 3.0, 2.6], "900 K": [2.5, 2.5, 2.5, 2.2]}, "highest_power_factor_over_relaxation_time_1e10_W_per_m_K2_s": {"300 K": 11, "600 K": 15, "900 K": 15}, "doping_at_that_power_factor_per_cm3": {"300 K": 4e+20, "600 K": 5e+20, "900 K": 7e+20}, "seebeck_coefficient_at_that_power_factor_microvolt_per_K": {"300 K": -161, "600 K": -188, "900 K": -195}, "gap_of_these_bands_eV": 4.31}, "structure": {"cell": {"a": 9.9, "c": 4.85}, "sites": [["Y", "2a", 0, 0, 0], ["Y", "4c", 0.1826, 0.6826, 0.0128], ["Si", "4c", 0.3809, 0.8809, 0.07], ["Si", "8d", 0.0798, 0.2083, 0.5579], ["N", "2b", 0.5, 0, 0.1012], ["N", "4c", 0.3476, 0.8476, 0.7218], ["N", "8d", 0.0791, 0.2235, 0.2036], ["N", "8d", 0.0793, 0.8189, 0.6799]], "relaxed_in": "r²SCAN", "starting_structure": "a calculated one from the Materials Project"}, "ground_state": {"method": "r²SCAN", "program": "dft", "energy_above_hull_meV_per_atom": 0, "magnetic_order": "none"}, "notes_on_the_results": {"notes": ["The bands are r²SCAN's, corrected by a fit to HSE06's own levels at 35 k-points. Near the edges the fit misses a point that is left out of it by about 5 meV, on average.", "The bands have a gap of 4.31 eV, against a gap of 3.50 eV in r²SCAN with spin–orbit coupling.", "Within 0.3 eV of their bottom, the conduction bands have minima at Γ (one valley, shared by 2 bands), at Z (one valley, 0.03 eV higher) and at R (2 valleys, in one spin–orbit branch, 0.23 eV higher). Valleys with a barrier of under 15 meV between them count as one. Where the coupling parts the spins, a valley that is named for a point may lie beside it. Where two bands cross, the interpolation can make the crossing look like a valley.", "The sums count the calculated bands' states within 1.2 eV of the band edges, with BoltzTraP2's limit on the Fermi function's argument (fd._FD_XMAX) set to 60. For the second set, our script finds the mean squared velocity at each energy in bins of 0.005 meV, on up to eight randomly shifted k-meshes.", "BoltzTraP2 interpolated the bands from 323 k-points that symmetry leaves distinct, and misses further points near the edges by about 2 meV. The crystal's lattice planes lie up to 9.9 Å apart, so each k-point near a band edge was put on a line of 16 across the zone, at right angles to those planes. As a check, the sums were repeated with lines of half as many, with other random shifts. That changes the given tables of Seebeck coefficients and conductivities by 1% or less, with a coefficient's size taken as at least 86 μV/K and at most 500."]}, "run_times": {"this_property": ["r²SCAN+SOC single point with band energies, 5 runs (40 atoms, 24 k-points): from 28 s (bands at 5 k-points) to 86 s (bands at 39 k-points) on 16 vCPUs (AMD EPYC), summing to 4.8 min.", "Gaussian-process model of a hybrid's correction to the bands, 3 runs: 1 to 2 s each on 4 vCPUs (AMD EPYC), summing to 5 s.", "HSE06+SOC single point with band energies, 4 runs (40 atoms, 8 k-points, light settings): from 2.3 min (bands at 6 k-points) to 3.3 min (bands at 9 k-points) on 32 vCPUs (AMD EPYC), summing to 12 min.", "r²SCAN+SOC single point with band energies, 4 runs (40 atoms, 24 k-points, bands at 66 k-points): 2.5 to 8.4 min each on 16 vCPUs (Intel Xeon), summing to 17 min.", "BoltzTraP2, band interpolation and Boltzmann transport, 2 runs (40 atoms, 38 bands): 35 s (323 irreducible k-points) and 37 s (150 irreducible k-points) on 4 vCPUs (AMD EPYC).", "BoltzTraP2, band interpolation and search for valleys (40 atoms, 38 bands, 65 irreducible k-points): 3 s on 4 vCPUs (AMD EPYC).", "Together these used 12 vCPU-hours."]}}